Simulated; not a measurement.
{"formula": "C24H20I2N4O10", "space_group": "P-1", "property": "Bader charges", "method": {"name": "r²SCAN+rVV10, with Bader's analysis of the density", "program": "our DFT code", "known_error": "In our tests on over 100 crystals, our DFT code's and VASP's mean charges of an element differed by 0.01 e in the median, and by about 0.3 e at most, in perchlorates, where our DFT code's match a calculation with all the electrons."}, "notes": ["Sites are numbered by element in the order of the structure's list, and are given only where an element's atoms differ by 0.05 e or more.", "A Bader charge is not an oxidation state: in a salt it's usually smaller, and in an alloy it also counts how the atoms share the space.", "Our own script averages the atoms' charges, and gives any maximum of the density on a bond between two like atoms of a non-metal or metalloid to those atoms.", "The values leave out spin–orbit coupling."], "caution": "The crystal's structure or ground state is in some doubt; see the notes after the results.", "values": {"mean_charges_e": {"C": 0.26, "H": 0.24, "O": -0.94, "N": -0.49, "I": 0.17}, "charges_of_unlike_sites_e": {"C1": -0.02, "C2": -0.01, "C3": 0.21, "C4": 0.0, "C5": 0.03, "C6": -0.28, "C7": 1.67, "C8": 0.01, "C9": 0.0, "C10": -0.03, "C11": 0.02, "C12": 1.54, "H1": 0.1, "H2": 0.09, "H3": 0.12, "H4": 0.49, "H5": 0.66, "H6": 0.12, "H7": 0.12, "H8": 0.08, "H9": 0.51, "H10": 0.12, "O1": -0.49, "O2": -1.24, "O3": -1.24, "O4": -0.5, "O5": -1.25, "N1": 0.36, "N2": -1.35}, "mean_basin_volumes_Å3": {"C": 9.6, "H": 4.8, "O": 16.5, "N": 11.3, "I": 42.5}}, "structure": {"cell": {"a": 6.349, "b": 7.374, "c": 13.648, "alpha": 98.3, "beta": 100.55, "gamma": 92.41}, "sites": [["C", "2i", 0.0151, 0.4109, 0.4889], ["C", "2i", 0.0276, 0.7247, 0.2822], ["C", "2i", 0.0327, 0.5991, 0.7663], ["C", "2i", 0.0646, 0.3205, 0.9915], ["C", "2i", 0.1135, 0.4269, 0.7587], ["C", "2i", 0.1499, 0.6458, 0.0385], ["C", "2i", 0.1704, 0.7248, 0.5496], ["C", "2i", 0.1841, 0.3756, 0.2642], ["C", "2i", 0.2154, 0.4674, 0.0305], ["C", "2i", 0.2453, 0.7031, 0.3155], ["C", "2i", 0.3227, 0.5283, 0.3059], ["C", "2i", 0.4005, 0.8636, 0.3605], ["H", "2i", 0.0341, 0.1406, 0.716], ["H", "2i", 0.1157, 0.1816, 0.9848], ["H", "2i", 0.1756, 0.3627, 0.4992], ["H", "2i", 0.1646, 0.0315, 0.3948], ["H", "2i", 0.2454, 0.9887, 0.6008], ["H", "2i", 0.2412, 0.2392, 0.2544], ["H", "2i", 0.2819, 0.4108, 0.7849], ["H", "2i", 0.3818, 0.4404, 0.0547], ["H", "2i", 0.4276, 0.1327, 0.4204], ["H", "2i", 0.491, 0.5127, 0.3323], ["O", "2i", 0.1063, 0.9101, 0.8223], ["O", "2i", 0.1147, 0.8912, 0.5801], ["O", "2i", 0.3566, 0.6861, 0.552], ["O", "2i", 0.3746, 0.7381, 0.8231], ["O", "2i", 0.4021, 0.1519, 0.6334], ["N", "2i", 0.181, 0.7602, 0.8071], ["N", "2i", 0.3225, 0.0199, 0.394], ["I", "2i", 0.3771, 0.8681, 0.0947]], "relaxed_in": "r²SCAN+rVV10", "starting_structure": "a measured one from the Crystallography Open Database"}, "ground_state": {"method": "r²SCAN+rVV10", "program": "our DFT code", "energy_above_hull_meV_per_atom": 327, "magnetic_order": "none"}, "notes_on_the_results": {"notes": ["The remaining notes are on the crystal's structure and ground state.", "Its volume ends 6% smaller than in the measured structure from which it began. The calculation leaves out thermal and zero-point expansion.", "In our tests on crystals of molecules, so narrow a gap in r²SCAN+rVV10 was typically 25 to 40% narrower than HSE06's, which may itself be too narrow."]}, "run_times": {"this_property": ["Our DFT code, r²SCAN+rVV10 single point with Bader charges (60 atoms, 72 k-points): 2.0 min on 16 vCPUs (Intel Xeon)."]}}